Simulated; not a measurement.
{"formula": "Cd2OSe", "space_group": "I-42d", "property": "lattice thermal conductivity", "of": {"temperature_K": 300}, "method": {"name": "the phonons' Boltzmann equation with three-phonon, four-phonon and isotope scattering, and wave-like tunnelling between branches, on forces from r²SCAN", "program": "The DFT code, phono3py 4.13 and FourPhonon 1.3, with our own scripts for the force constants", "known_error": "In our test of r²SCAN near 300 K on 44 crystals that are bonded in three dimensions, it lay typically 13% above single crystals' measured values and 50% above polycrystals', and one in ten was off by a factor of 2."}, "notes": ["The crystal is taken as perfectly ordered, and any mixing of its elements on one kind of site, as in a solid solution, would usually lower the conductivity, and greatly if their masses differ widely.", "The conductivity is a mean over directions, for the perfect lattice as it is at 0 K, whether or not that survives to this temperature.", "The force constants were fitted to the forces in 140 randomly displaced supercells, without the long-range forces of Born charges, for which the crystal's gap in r²SCAN is too narrow.", "The strongest bonds set the cubic forces' share, which says little of a loosely held atom.", "The carriers' medians are weighted by the heat that each mode carries, and that of the free path needn't be the product of the other two. These medians follow whichever modes still carry the heat, so more scattering can raise them.", "Branches are counted from the lowest at each wavevector.", "The phonons' mesh has 1,210 wavevectors, and a listed mode's share of the heat is that of all its equivalent wavevectors together. The modes nearest Γ also stand for the longer waves that the mesh misses, so their shares, and those of the lowest frequencies, depend on the mesh. The four-phonon rates are sampled at random, so the lifetime and share of a mode that is scattered mostly that way can be far off.", "Tunnelling between branches is in the conductivity, and is left out of the shares of the heat and of the medians.", "The grains' walls are taken to scatter every phonon. The values by axis within one grain have the bulk crystal's tunnelling.", "Wavevectors q are in the reciprocal axes of the conventional cell.", "The remaining notes are on the crystal's structure and ground state.", "The gap of an oxide of Zn, Cd, In or tetravalent Sn in r²SCAN is often half the real one."], "structure": {"cell": {"a": 5.609, "c": 10.962}, "sites": [["Cd", "8d", 0.1815, 0.25, 0.125], ["O", "4a", 0, 0, 0], ["Se", "4b", 0, 0, 0.5]], "relaxed_in": "r²SCAN", "starting_structure": "a calculated one from the Alexandria database"}, "values": {"conductivity_W_per_m_K": 3.2, "conductivity_by_axis_W_per_m_K": {"a": 3.3, "b": 3.3, "c": 3.1}, "isotopically_pure_conductivity_W_per_m_K": 3.3, "conductivity_in_100_nm_grains_W_per_m_K": 2.0, "conductivity_by_axis_within_one_100_nm_grain_W_per_m_K": {"a": 2.1, "b": 2.1, "c": 1.9}, "frequency_below_which_heat_is_carried_in_100_nm_grains_cm-1": {"50%": 42, "90%": 108}, "percent_of_heat_by_the_lowest_three_branches_in_100_nm_grains": 55, "lattice_thermal_diffusivity_mm2_per_s": 1.8, "isochoric_heat_capacity_MJ_per_m3_K": 1.75, "heat_carriers": {"median_free_path_nm": 49, "median_speed_km_per_s": 1.6, "median_lifetime_ps": 23, "percent_of_heat_capacity_that_carries_half_the_heat": 0.84}, "frequency_below_which_heat_is_carried_cm-1": {"50%": 31, "90%": 94}, "percent_of_heat_by_frequency_cm-1": {"0 to 20": 30, "20 to 40": 36, "40 to 60": 13, "60 to 80": 7, "80 to 100": 6, "100 to 120": 3, "over 120": 5}, "percent_of_heat_by_branch": {"1": 21, "2": 29, "3": 20, "4": 3, "5": 6, "6": 4, "7 to 24": 17}, "modes_that_carry_the_most_heat": [{"branch": 3, "at": "q = (1/11, 0, 1/5)", "equivalent_wavevectors": 8, "frequency_cm-1": 33, "speed_km_per_s": 3.7, "lifetime_ps": 44, "percent_of_heat": 5.0}, {"branch": 2, "at": "q = (1/11, 0, 0)", "equivalent_wavevectors": 4, "frequency_cm-1": 11, "speed_km_per_s": 2.0, "lifetime_ps": 250, "percent_of_heat": 4.6}, {"branch": 3, "at": "q = (1/11, 0, 0)", "equivalent_wavevectors": 4, "frequency_cm-1": 20, "speed_km_per_s": 3.7, "lifetime_ps": 76, "percent_of_heat": 4.6}, {"branch": 1, "at": "q = (1/11, 0, 0)", "equivalent_wavevectors": 4, "frequency_cm-1": 9, "speed_km_per_s": 1.6, "lifetime_ps": 300, "percent_of_heat": 3.5}, {"branch": 2, "at": "q = (1/11, 0, 1/5)", "equivalent_wavevectors": 8, "frequency_cm-1": 16, "speed_km_per_s": 1.9, "lifetime_ps": 94, "percent_of_heat": 2.9}, {"branch": 3, "at": "q = (1/11, 1/11, 0)", "equivalent_wavevectors": 4, "frequency_cm-1": 29, "speed_km_per_s": 3.6, "lifetime_ps": 53, "percent_of_heat": 2.7}, {"branch": 2, "at": "q = (1/11, 1/11, 0)", "equivalent_wavevectors": 4, "frequency_cm-1": 16, "speed_km_per_s": 2.1, "lifetime_ps": 130, "percent_of_heat": 2.3}, {"branch": 2, "at": "q = (0, 0, 1/5)", "equivalent_wavevectors": 2, "frequency_cm-1": 13, "speed_km_per_s": 2.0, "lifetime_ps": 180, "percent_of_heat": 1.9}], "heat_capacity_weighted_anharmonic_linewidth_percent_of_frequency": 1.9, "cubic_forces_at_classical_thermal_displacements_percent_of_harmonic": 26, "four_phonon_percent_of_heat_carrying_phonons_scattering": 19, "tunnelling_percent_of_conductivity": 4}, "ground_state": {"method": "r²SCAN", "program": "dft", "energy_above_hull_meV_per_atom": 84, "magnetic_order": "none"}, "notes_on_the_results": {"notes": ["The conductivity would be 25% higher without four-phonon scattering, and 1% lower in the relaxation-time approximation.", "Our own correction for the longest sound waves, which phono3py's mesh samples poorly, gives 13% of the conductivity.", "Tunnelling isn't calculated again for the mean values without four-phonon scattering, with one isotope of each element and in grains, but is held at 0.12 W/(m K).", "By the fitted force constants, the lowest optical mode at Γ is 47 cm⁻¹, with 80% of its kinetic energy on Cd and 19% on Se; and the lowest mode of the waves that double the cell, at q = (1/2, 1/2, 0), is 31 cm⁻¹, with 69% of its kinetic energy on Cd and 29% on Se. Under 40 cm⁻¹ the fit can be off by tens of cm⁻¹, and can hide a weak instability.", "A separate calculation of its harmonic spectrum, by frozen waves, found no imaginary mode at its own wavevectors."]}, "run_times": {"this_property": ["Drawing of randomly displaced supercells: 1 s on 4 vCPUs (AMD EPYC).", "r²SCAN single point, 144 runs: from 15 s (24 atoms, 32 k-points) to 80 s (40 atoms, 60 k-points) on 16 vCPUs (AMD EPYC), summing to 73 min.", "phono3py and FourPhonon, phonon Boltzmann transport with three-phonon scattering and randomly sampled four-phonon processes, after a fit of force constants to given forces (8 atoms, 1,210 three-phonon q-points): 2.5 min on 16 vCPUs (Intel Xeon).", "Together these used 20 vCPU-hours."]}}